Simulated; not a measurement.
{"formula": "Rb2K5Au5O2", "space_group": "Immm", "property": "Mössbauer parameters", "of": {"nucleus": "197Au"}, "method": {"name": "r²SCAN", "program": "dft", "known_error": "Those of linear gold(I) were 11 to 38% too small, and those of square-planar gold(III) up to 1.9 mm/s off, most of all where the measured one is near zero."}, "notes": ["Spin–orbit coupling is left out, which can move the gradients at and beside Au. In our tests it moved some heavy elements' by next to nothing, and Bi's in Bi₂Se₃ by over half.", "Where the asymmetry is near 1, the signs and Vzz's axis say little.", "The line was fitted to shifts from −1.47 to +2.45 mm/s, so one outside that range may be further off.", "The remaining notes are on the crystal's structure and ground state.", "In an intermetallic compound, boride, carbide or silicide of a transition metal, the gap in r²SCAN can be too wide as well as too narrow.", "With spin–orbit coupling a gap in r²SCAN is usually too narrow, so it needn't be nearer the real one than the gap without."], "structure": {"cell": {"a": 5.578, "b": 9.077, "c": 15.9}, "sites": [["Rb", "4g", 0, 0.2839, 0], ["K", "2b", 0, 0.5, 0.5], ["K", "8l", 0, 0.2195, 0.3349], ["Au", "2c", 0.5, 0.5, 0], ["Au", "4i", 0, 0, 0.1608], ["Au", "4j", 0.5, 0, 0.2963], ["O", "4h", 0, 0.2215, 0.5]], "relaxed_in": "r²SCAN", "starting_structure": "a calculated one, made by putting other elements into a structure from the Materials Project or the Crystallography Open Database and relaxing it with the learned potential PET-OMat"}, "values": {"sites": {"Au1": {"isomer_shift_mm_per_s": null, "quadrupole_splitting_mm_per_s": -6.22, "Vzz_1e21_V_per_m2": -58.7, "asymmetry": 0.01, "Vzz_axis": "along b (towards a neighbouring O)"}, "Au2": {"isomer_shift_mm_per_s": null, "quadrupole_splitting_mm_per_s": 0.71, "Vzz_1e21_V_per_m2": 5.95, "asymmetry": 0.9, "Vzz_axis": "along b"}, "Au3": {"isomer_shift_mm_per_s": null, "quadrupole_splitting_mm_per_s": 0.86, "Vzz_1e21_V_per_m2": 8.11, "asymmetry": 0.03, "Vzz_axis": "along b"}}}, "ground_state": {"method": "r²SCAN", "program": "dft", "energy_above_hull_meV_per_atom": 27, "magnetic_order": "none"}, "notes_on_the_results": {"notes": ["The parameters are for atoms at rest. Velocities are for the γ ray of 77.3 keV. The splitting has the sign of eQVzz, for the ground level's tabulated quadrupole moment Q of +547 mb (Stone, IAEA, INDC(NDS)-0833, 2021). A site's number counts its element's sites in the structure's order.", "At Au1 the isomer shift comes out as +4.73 mm/s.", "At Au2 the isomer shift comes out as +7.40 mm/s.", "At Au3 the isomer shift comes out as +7.77 mm/s.", "By Löwdin's projections in the DFT code, Au1's d orbitals hold 9.53 electrons, and dxy + dx²−y² − (dxz + dyz)/2 − dz² is +0.44, with z along the axis of Vzz; Au2's d orbitals hold 9.94 electrons, and dxy + dx²−y² − (dxz + dyz)/2 − dz² is 0.00, with z along the axis of Vzz; Au3's d orbitals hold 9.95 electrons, and dxy + dx²−y² − (dxz + dyz)/2 − dz² is 0.00, with z along the axis of Vzz. These counts move charge from anions to cations, so they compare only between sites with like neighbours, and to about 0.03 electron. A positive imbalance makes Vzz more positive, but uneven p orbitals, which aren't counted, often outweigh it.", "The isomer shift is against a source in Pt, from the density at the nucleus by a straight line that is fitted to the measured shifts of 12 sites. It misses those by nearly a fifth of their range, so the shift isn't given as a value."]}, "run_times": {"this_property": ["r²SCAN single point with electric field gradients (14 atoms, 96 k-points): 46 s on 4 vCPUs (Intel Xeon).", "r²SCAN single point (14 atoms, 96 k-points): 50 s on 4 vCPUs (Intel Xeon).", "Together these used 6.4 vCPU-minutes."]}}